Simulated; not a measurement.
{"formula": "NaTbP4O12", "space_group": "P2_1/c", "property": "orbital make-up of the electronic states", "method": {"name": "r²SCAN, with Löwdin's projections of the states", "program": "our DFT code", "known_error": "In our tests on 61 crystals, our DFT code and VASP agreed within 0.05 eV on a centre and 1 point on a share nine times in ten, but another choice of orbitals often changes a share by 10 to 60% of itself, and typically moves a centre by 0.1 eV, or by 0.3 for an early metal's d and 0.7 for a metal's p."}, "notes": ["Our DFT code projects the states on free atoms' orbitals, made orthogonal by Löwdin's method, and our own script averages over energy, so counts and shares are approximate.", "A shell's centre is the mean energy of the middle 80% of its filled states, over all its element's atoms, and its marks are the means around their 10% and 90% points. Its count includes its share of the bonds, so a formally empty shell has one too.", "What a shell has below the lowest energy that is counted, as in the 2s bands of N, O and F, is left out, so its count can be short.", "Energies are from the valence-band top, and states are counted down to −12 eV. A shell may have gaps between its marks, so its centre is a mean and needn't be a level. Weight in a distant band can pull a mark far out, and the centre too.", "The shares of the highest filled and the lowest empty state are means over any states that are degenerate with them. Those within 0.3 eV can differ, since a flatter band nearby can outweigh that state.", "The d shell of Tb is wide enough to take in part of the neighbours' states, so its weight in the filled states can be too high.", "The remaining notes are on the crystal's structure and ground state.", "Tb is calculated as trivalent, with its 4f electrons held in the core, so their moment and levels are left out. Its PAW file is pslibrary's, regenerated with an added f projector that was set by agreement with VASP.", "Tb's filled 4f level can really lie above the anions' bands, and narrow the gap greatly.", "The gap in r²SCAN is usually too narrow, unless a real 4f level lies inside it."], "caution": "Some of these results are doubtful; see the notes after them.", "structure": {"cell": {"a": 7.167, "b": 13.027, "c": 12.026, "beta": 125.93}, "sites": [["Na", "4e", 0.0624, 0.2226, 0.0627], ["Tb", "4e", 0.4632, 0.2187, 0.9767], ["P", "4e", 0.0058, 0.6028, 0.2565], ["P", "4e", 0.1126, 0.6151, 0.7362], ["P", "4e", 0.3441, 0.6288, 0.1963], ["P", "4e", 0.4316, 0.0911, 0.7005], ["O", "4e", 0.074, 0.5126, 0.7909], ["O", "4e", 0.0943, 0.6269, 0.1649], ["O", "4e", 0.0989, 0.3517, 0.3979], ["O", "4e", 0.1931, 0.6101, 0.4068], ["O", "4e", 0.2041, 0.1669, 0.2961], ["O", "4e", 0.22, 0.8109, 0.3519], ["O", "4e", 0.2936, 0.5807, 0.7065], ["O", "4e", 0.3297, 0.712, 0.1065], ["O", "4e", 0.346, 0.163, 0.5835], ["O", "4e", 0.3519, 0.5216, 0.1347], ["O", "4e", 0.3633, 0.1111, 0.794], ["O", "4e", 0.4757, 0.1328, 0.153]], "relaxed_in": "r²SCAN", "starting_structure": "a measured one from the Crystallography Open Database"}, "values": {"filled_shells": {"Tb 5d": {"electrons_per_atom": 1.1, "centre_eV": -3.49, "lower_mark_eV": -5.7, "upper_mark_eV": -0.9}, "P 3p": {"electrons_per_atom": 1.1, "centre_eV": -5.55, "lower_mark_eV": -9.9, "upper_mark_eV": -1.9}, "O 2p": {"electrons_per_atom": 5.0, "centre_eV": -2.68, "lower_mark_eV": -6.9, "upper_mark_eV": -0.5}}, "shares_within_0.3_eV_of_the_valence_band_top_percent": {"O 2p": 97, "P 3p": 1, "the rest": 2}, "shares_within_0.3_eV_of_the_conduction_band_bottom_percent": {"Tb 5d": 11, "O 2p": 4, "P 3p": 1, "the rest": 84}, "shares_of_the_highest_filled_state_percent": {"O 2p": 97, "P 3p": 1, "the rest": 2}, "shares_of_the_lowest_empty_state_percent": {"Tb 5d": 7, "O 2p": 2, "the rest": 91}}, "ground_state": {"method": "r²SCAN", "program": "our DFT code", "energy_above_hull_meV_per_atom": 0, "magnetic_order_without_4f_moments": "none"}, "notes_on_the_results": {"notes": ["The rest of the states lies in shells that aren't named, such as most elements' outer s, or in no orbital, as between the atoms. At the conduction-band bottom it is so large that the named shells are a poor description. Most metals' empty p shells aren't projected on, so their neighbours' counts and shares take in part of that weight."]}, "run_times": {"this_property": ["Our DFT code, r²SCAN single point with density of states (72 atoms, 36 k-points, 240-point k-mesh for the density of states): 5.0 min on 16 vCPUs (AMD EPYC)."]}}